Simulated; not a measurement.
{"formula": "KNaOsBr6", "space_group": "P-31c", "property": "effective masses", "method": {"name": "r²SCAN+rVV10 without spin–orbit coupling or phonons, as the bare bands' conductivity masses, averaged over each edge's carriers at 300 K", "program": "The DFT code and BoltzTraP2 26.3.1"}, "notes": ["A carrier's mass is the harmonic mean over directions.", "The distance to the next band is the least at one k-point, among the states within 0.1 eV of the edge.", "The masses are averaged over magnetic domains.", "Spin–orbit coupling on its heavy atoms can change the masses markedly.", "The moments are held in their order, which a real crystal may have lost at 300 K. Another order, even of nearly the same energy, can halve or double a heavy mass.", "The remaining notes are on the crystal's structure and ground state.", "Without a U, the gap in r²SCAN+rVV10 of a compound with moments on an open d shell can be several times too narrow.", "The magnetic orders were compared without spin–orbit coupling, which is strong on Os, and can change which is lowest.", "r²SCAN+rVV10 can choose the wrong magnetic order, or give one to a crystal that really has none."], "caution": "Some of these results are doubtful; see the notes after them.", "values": {"electron_mass_mₑ": 19, "electron_masses_by_direction_mₑ": {"in the ab plane": 21, "along c": 17}, "electron_density_of_states_mass_mₑ": 11, "effective_density_of_conduction_states_at_300_K_per_cm3": 8.8e+20, "distance_to_the_next_conduction_band_of_its_spin_eV": 0.0, "hole_mass_mₑ": 11, "hole_masses_by_direction_mₑ": {"in the ab plane": 12, "along c": 9.4}, "hole_density_of_states_mass_mₑ": 5.5, "effective_density_of_valence_states_at_300_K_per_cm3": 3.2e+20, "distance_to_the_next_valence_band_of_its_spin_eV": 0.01}, "structure": {"cell": {"a": 7.178, "c": 12.91}, "sites": [["K", "2b", 0, 0, 0], ["Na", "2c", "1/3", "2/3", 0.25], ["Os", "2d", "2/3", "1/3", 0.25], ["Br", "12i", 0.0446, 0.391, 0.6375]], "relaxed_in": "r²SCAN+rVV10", "starting_structure": "a calculated one from the Alexandria database"}, "ground_state": {"method": "r²SCAN+rVV10", "program": "dft", "energy_above_hull_meV_per_atom": 64, "magnetic_order": "antiferromagnetic"}, "notes_on_the_results": {"notes": ["The gap of these bands, 0.43 eV, is well under HSE06's, 1.49, so their edges may be other states than the real ones, or have other shapes.", "The magnetic cell is twice as large as the crystal's primitive cell. That folds the bands, so the next band can be the same one, brought from another wavevector.", "A check of the slopes at some points suggests that the interpolation makes the electrons about 13% too heavy.", "The remaining notes are on the crystal's structure and ground state.", "In its magnetic order, a distortion strains the crystal by up to 0.6% and shifts atoms by up to 0.05 Å, which is averaged out in the structure that is given.", "By the formula's charges, its Os has four 5d electrons, and in an octahedron spin–orbit coupling usually leaves such an ion with no moment (J = 0). So the real crystal may well have no moments on Os, and no order of them. In our tests K₂OsBr₆ and Ba₂YIrO₆ kept their moments even with the coupling, though both are really non-magnetic (Warzanowski et al., doi:10.1103/PhysRevB.108.125120, 2023; and Hammerath et al., arXiv:1707.06027, 2017)."], "on_the_method": {"known_error": "We have no test on magnets or on bands as narrow as its electrons' and holes', whose masses depend strongly on the functional, and whose real carriers often hop as small polarons."}}, "run_times": {"this_property": ["r²SCAN+rVV10 single point with band energies, 6 runs (36 atoms, 45 k-points, spin-polarised): from 2.5 min (bands at 28 k-points) to 8.3 min (bands at 160 k-points) on 16 vCPUs (Intel Xeon), summing to 31 min.", "BoltzTraP2, band interpolation and Boltzmann transport (36 atoms, 14 bands, 199 irreducible k-points): 4 s on 4 vCPUs (AMD EPYC).", "Together these used 8.2 vCPU-hours."]}}